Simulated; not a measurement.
{"formula": "BaCoGa2", "space_group": "Cmcm", "property": "plasma frequency and Fermi velocity", "method": {"name": "r²SCAN", "program": "The DFT code and BoltzTraP2 26.3.1", "known_error": "In our tests on 28 metals, its plasma frequencies missed the measured ones by 13% in the median and were mostly too high, most of all in the magnets Fe and FeSn, at 1.7 and 2.6 times the measured."}, "notes": ["BoltzTraP2 interpolated the bands from 509 irreducible k-points. The sums over the Fermi surface are at 300 K, without spin–orbit coupling. The plasma frequency is Drude's, unscreened. All electrons are taken to have one mean free path λ, which isn't calculated. Correlations that make electrons heavier are left out.", "These are the figures of the magnetic order that is given, and can change much with that order.", "The remaining notes are on the crystal's structure and ground state.", "r²SCAN puts the magnetic metals Cr, Fe and Co too low in energy beside many of their compounds, so one that has been made can seem unstable, most of all where that element is among its competing phases."], "caution": "The crystal's structure or ground state is in some doubt; see the notes after the results.", "values": {"plasma_frequency_eV": 2.89, "rms_fermi_velocity_1e5_m_per_s": 3.95, "resistivity_times_mean_free_path_1e-16_ohm_m2": 24.9, "lowest_plasma_frequency_eV": 2.0, "highest_plasma_frequency_eV": 4.08, "resistivity_times_mean_free_path_along_best_axis_1e-16_ohm_m2": 13.2, "resistivity_times_mean_free_path_along_worst_axis_1e-16_ohm_m2": 50.1}, "structure": {"cell": {"a": 4.071, "b": 12.274, "c": 7.264}, "sites": [["Ba", "4c", 0, 0.0441, 0.25], ["Co", "4c", 0, 0.7659, 0.25], ["Ga", "8f", 0, 0.3144, 0.0649]], "relaxed_in": "r²SCAN", "starting_structure": "a calculated one from the Alexandria database"}, "ground_state": {"method": "r²SCAN", "program": "dft", "energy_above_hull_meV_per_atom": 159, "magnetic_order": "antiferromagnetic"}, "notes_on_the_results": {"notes": ["The plasma frequency is 4.08 eV along a, 2.11 along c and 2.00 along b, with a root mean square of 2.89. On their own k-mesh, these sums have 0.46 states per eV and atom at the Fermi level.", "The resistivity times λ is 13.2 × 10⁻¹⁶ Ω m² along a, 40.8 along b and 50.1 along c, with a harmonic mean of 24.9.", "The remaining notes are on the crystal's structure and ground state.", "Only some starts reach its moments, and DFT often gives such a metal moments that the real one lacks, so this one's may not be real."]}, "run_times": {"this_property": ["r²SCAN single point with band energies, 5 runs (8 atoms, 480 k-points, spin-polarised): from 18 s (bands at 83 k-points) to 41 s (bands at 204 k-points) on 16 vCPUs (AMD EPYC), summing to 2.4 min.", "BoltzTraP2, band interpolation and Boltzmann transport, 3 runs (8 atoms, 12 bands): from 7 s (204 irreducible k-points) to 8 s (509 irreducible k-points) on 4 vCPUs (AMD EPYC), summing to 23 s.", "Together these used 40 vCPU-minutes."]}}